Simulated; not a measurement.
{"formula": "RbSb2", "space_group": "C2/m", "property": "point defect", "of": {"defect": "Ge on Sb's site", "site": ["Sb", "4i", 0.0968, 0, 0.6093]}, "method": {"name": "DD-RSH-CAM supercell at one k-point, with the atoms held where r²SCAN+rVV10 left them after a search in PBEsol, and corrected for its size", "program": "VASP 6.6.1, with our DFT code for the band gap and the permittivities, and pydefect 0.10.1 for the correction", "known_error": "Four deep acceptors' levels were 0.4 to 1.2 eV deeper than measured."}, "notes": ["Only the nearest neighbours are listed, so longer bonds may be left out.", "The remaining notes are on the crystal's structure and ground state.", "Without spin–orbit coupling, a narrow gap in r²SCAN+rVV10 of a compound of Sb, Te, Hg or Tl can be too wide as well as too narrow."], "caution": "Some of these results are doubtful; see the notes after them.", "structure": {"cell": {"a": 13.911, "b": 4.166, "c": 8.592, "beta": 105.25}, "sites": [["Rb", "4i", 0.1637, 0, 0.1993], ["Sb", "4i", 0.0968, 0, 0.6093], ["Sb", "4i", 0.4331, 0, 0.1847]], "relaxed_in": "r²SCAN+rVV10", "starting_structure": "a calculated one from the Materials Project"}, "values": {"host_band_gap_eV": 1.1, "stable_charges": [0, -1], "further_charges_may_be_stable": true, "transition_levels": [{"charges": "0/-1", "above_valence_band_eV": null, "below_conduction_band_eV": null}]}, "ground_state": {"method": "r²SCAN+rVV10", "program": "our DFT code", "energy_above_hull_meV_per_atom": 0, "magnetic_order": "none"}, "notes_on_the_results": {"notes": ["Charges from +1 to −1 were calculated, in a supercell of 48 atoms whose images lie 12.0 Å apart. There, at one mean-value k-point, away from Γ, VASP relaxed nine defect structures with PBEsol, and then, with r²SCAN+rVV10, the best at each charge that the defect held. A relaxation stops, often at its first step in the second functional, once it is predicted to gain under 4 meV more in the first or 8 meV in the second, and that gain is counted. One that runs out of steps may have up to 50 meV left. The size correction (after Kumagai and Oba) uses a static permittivity of 7.3 to 12.7 by axis. Of two sites it is on the one that is lowest at a charge of −1, by 0.50 eV in PBEsol. Its other charges were started only there, and on another site its levels may differ.", "VASP then ran DD-RSH-CAM on three of the defect's structures and on the perfect cell, with the atoms held. Those are the states that were stable in r²SCAN or might become so, and the hybrid hasn't tested any other charge. The valence-band top is the perfect cell's highest level, moved by r²SCAN's step from its k-point to the true top, and the gap of 1.1 eV is DD-RSH-CAM's by our DFT code. These values leave out spin–orbit coupling, which narrows the ground state's gap by 0.05 eV. DD-RSH-CAM's share of exact exchange falls from 100% at short range to 12% at long range, which is the inverse of the crystal's electronic permittivity, and is half way between at 0.4 Å.", "A carrier is widely spread in the hybrid. In so small a cell its exchange with itself and the size correction then make its level too deep, so that isn't settled. In our tests such acceptors came out 0.15 to 0.35 eV deeper than measured.", "A charge of +1 isn't counted, since its last carriers are probably the band's own, which only so small a cell holds near the defect.", "As the Fermi level rises through the gap, the defect's charge seems to go from +1 to 0, then −1. (+1/0) isn't settled, and came out 0.04 eV above the valence-band top and 1.06 eV below the conduction-band bottom. (0/−1) isn't settled, and came out 0.38 eV above the valence-band top and 0.71 eV below the conduction-band bottom.", "Counting from the valence-band top, the study from r²SCAN+rVV10's energies, in HSE06's gap of 0.9 eV, has (0/−1) at 0.13 eV. That puts (0/−1) 0.75 eV below HSE06's conduction-band bottom.", "At a charge of −1, it has 3 Sb at 2.71 to 2.74 Å, where Sb had 3 Sb at 2.84 Å. At a charge of 0, with one unpaired electron and 57% of the atoms' spin on five Sb, it has 3 Sb at 2.72 to 2.75 Å, where Sb had 3 Sb at 2.84 Å. At a charge of +1, it has 3 Sb at 2.70 to 2.79 Å, where Sb had 3 Sb at 2.84 Å.", "At a charge of +1 a carrier has a wide orbital, which in so small a cell gains up to 0.18 eV too much by exchange with itself, so it may be bound that much less."]}, "run_times": {"this_property": ["Our DFT code, r²SCAN DFPT permittivity and Born charges with their ground state (6 atoms, 120 k-points, 605-point k-mesh for the density and further k-points of its own for the field's response): 53 s on 16 vCPUs (AMD EPYC).", "Our DFT code, RPA@r²SCAN dielectric matrix at one q-point with its ground state (6 atoms, 3 k-points, 1,002 empty bands, 150 eV screening cutoff): 12 s on 16 vCPUs (AMD EPYC).", "Our DFT code, DD-RSH-CAM single point (6 atoms, 80 k-points): 68 s on 16 vCPUs (AMD EPYC).", "Our DFT code, DD-RSH-CAM's screened stand-in single point with band energies (6 atoms, 80 k-points, bands at 4 k-points): 5.4 min on 16 vCPUs (Intel Xeon).", "Our DFT code, r²SCAN single point, 2 runs (6 atoms): 6 s (36 k-points) and 29 s (200 k-points) on 4 vCPUs.", "Our DFT code, r²SCAN single point with band energies (6 atoms, 120 k-points, bands at 168 k-points): 10 s on 16 vCPUs (AMD EPYC).", "Our DFT code, r²SCAN single point with band energies (6 atoms, 120 k-points, bands at 35 k-points): 13 s on 4 vCPUs (AMD EPYC).", "Our DFT code, HSE06 single point with band energies (6 atoms, 80 k-points, bands at 4 k-points): 2.6 min on 16 vCPUs (AMD EPYC).", "Our DFT code, r²SCAN single point with band energies (6 atoms, 96 k-points, bands at 4 k-points): 10 s on 4 vCPUs (AMD EPYC).", "Our DFT code, r²SCAN DFPT Γ-point phonons, permittivity and Born charges with their ground state (6 atoms, 120 k-points, 605-point k-mesh for the density and further k-points of its own for the field's response): 52 s on 16 vCPUs (AMD EPYC).", "pydefect, finite-size charge corrections, 11 runs: 2 to 3 s each on 4 vCPUs (AMD EPYC), summing to 24 s.", "Its runs, timed or not, include those on the perfect crystal, and the semilocal search for the defect's structures."]}}